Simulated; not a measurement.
{"formula": "Ba2AlSbO6", "space_group": "Fm-3m", "property": "relaxed structure and formation energy", "method": {"name": "r²SCAN", "program": "dft", "known_error": "On oxides and halides in our tests, it missed measured formation enthalpies by 0.07 eV per atom and volumes by 1% on average. Its competing phases and elements may have used one too. Put on one zero, their energies agreed within 0.13 meV per atom in nine of ten, but about one magnetic run in fifty ended in another state."}, "notes": ["A learned potential took the relaxation's first steps, and DFT finished it. No distortion of lower symmetry was looked for, except any that an order of spins or orbitals brings, so the crystal may be unstable against one.", "The values with spin–orbit coupling rest on a further run, with no atom moved. All the others leave it out.", "The hull is built from a list of measured and predicted phases of these elements, in the same method. Most of those were relaxed by a learned potential and then loosely by DFT, which in a few left the potential's cell as it was.", "The formation energy is relative to bcc Ba, fcc Al, rhombohedral Sb and O₂ molecules.", "The gap in r²SCAN is typically 20 to 30% too narrow, by our tests."], "values": {"formation_energy_eV_per_atom": -2.704, "energy_above_hull_meV_per_atom": 14, "cohesive_energy_eV_per_atom": 5.43, "band_gap_eV": 2.3, "gap_is_direct": true, "least_direct_gap_eV": 2.3, "density_g_per_cm3": 6.81, "volume_Å3_per_atom": 12.66, "magnetic_order": "none", "formation_energy_with_spin_orbit_eV_per_atom": -2.7, "band_gap_with_spin_orbit_eV": 2.3, "least_direct_gap_with_spin_orbit_eV": 2.3, "dimensions_of_bonding": 3, "is_polar": false, "nearest_neighbours_Å": {"Al–O": 1.97, "Sb–O": 2.01, "Ba–O": 2.82}, "neighbours": {"Ba": "12 O at 2.82 Å [BaO₁₂ cuboctahedron]", "Al": "6 O at 1.97 Å [AlO₆ octahedron]", "Sb": "6 O at 2.01 Å [SbO₆ octahedron]", "O": "1 Al at 1.97 Å, 1 Sb at 2.01 Å (Al–O–Sb 180°) and 4 Ba at 2.82 Å"}, "shortest_distances_of_other_pairs_Å": {"Ba–Al": 3.45, "Ba–Sb": 3.45, "Ba–Ba": 3.99, "Al–Sb": 3.99}, "lowest_mixture_of_other_formulas": [{"formula": "Ba4Sb2O9", "space_group": "P6_3/m", "share_of_atoms": 0.5, "formation_energy_eV_per_atom": -2.485, "structure_is_by_analogy": true}, {"formula": "BaAl2O4", "space_group": "P6_3", "share_of_atoms": 0.35, "formation_energy_eV_per_atom": -3.326, "structure_is_from": "the Materials Project"}, {"formula": "BaSb2O6", "space_group": "P-31m", "share_of_atoms": 0.15, "formation_energy_eV_per_atom": -2.075, "structure_is_from": "the Materials Project"}], "energy_above_that_mixture_meV_per_atom": 14}, "structure": {"cell": {"a": 7.971}, "sites": [["Ba", "8c", 0.25, 0.25, 0.25], ["Al", "4a", 0, 0, 0], ["Sb", "4b", 0.5, 0.5, 0.5], ["O", "24e", 0.2477, 0, 0]], "relaxed_in": "r²SCAN", "before_relaxation": {"source": "a calculated one from the Alexandria database", "space_group": "Fm-3m", "cell": {"a": 8.068}, "sites": [["Ba", "8c", 0.25, 0.25, 0.25], ["Al", "4a", 0, 0, 0], ["Sb", "4b", 0.5, 0.5, 0.5], ["O", "24e", 0.2472, 0, 0]]}}, "notes_on_the_results": {"notes": ["Through its 12 O, Ba shares faces with 6 Ba, 4 Al and 4 Sb, and corners with 12 Ba. Through its 6 O, Al shares faces with 8 Ba, and corners with 6 Sb. Through its 6 O, Sb shares faces with 8 Ba, and corners with 6 Al.", "Another structure of this formula, one from our own calculations in space group R-3m, lies 9 meV per atom below the crystal. That structure has a formation energy of −2.712 eV per atom and 13.4 Å³ per atom, and is listed with 20 atoms in its primitive cell. On its own mesh of k-points, that structure's gap is 3.4 eV in r²SCAN.", "No moments survive from a start with parallel spins.", "The band gap is direct, at Γ."]}, "run_times": {"relaxation_and_ground_state": ["The learned potential PET-MAD, first guess at the structure, which DFT may not use (10 atoms): 15 s on 4 vCPUs (AMD EPYC).", "r²SCAN single point, 3 runs (10 atoms): from 6 s (4×4×4 k-mesh) to 10 s (7×7×7 k-mesh) on 4 vCPUs (AMD EPYC), summing to 25 s.", "r²SCAN relaxation (10 atoms, 4×4×4 k-mesh, 5 steps): 14 s on 4 vCPUs (AMD EPYC).", "r²SCAN single point with band energies, 2 runs (10 atoms, 4×4×4 k-mesh): 5 s (bands at 2 k-points) and 8 s (bands at 32 k-points) on 4 vCPUs (AMD EPYC).", "r²SCAN+SOC single point with band energies (10 atoms, 4×4×4 k-mesh, bands at 5 k-points): 11 s on 4 vCPUs (AMD EPYC).", "Together these used 5.2 vCPU-minutes."]}}